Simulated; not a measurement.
{"formula": "Rb3Sr2PaO6", "space_group": "C2/m", "property": "spin–orbit splittings at the band edges", "method": {"name": "r²SCAN with spin–orbit coupling", "program": "dft", "known_error": "In our tests on 11 semiconductors with no atom heavier than tellurium, r²SCAN's split-off energies were typically 5% under the measured ones (in Carrier and Wei, arXiv:cond-mat/0403409), while its gaps are usually too narrow, and its spin splittings have had only one test against measurement (Sakano et al., arXiv:1205.3005)."}, "notes": ["The bands, and so the gap, were made self-consistent with spin–orbit coupling, with no atom moved.", "The crystal has an inversion, which with time reversal keeps every level twofold, so no band's spins are split.", "Coordinates of k are in the reciprocal axes of the conventional cell.", "The remaining notes are on the crystal's structure and ground state.", "Few compounds of Pa have been made, so a missing competing phase is likelier than usual.", "Where empty 5f levels set the gap, that in r²SCAN can be far narrower than a hybrid functional's, and we haven't tested it against measurement.", "With spin–orbit coupling a gap in r²SCAN is usually too narrow, so it needn't be nearer the real one than the gap without."], "values": {"r²SCAN_gap_without_the_coupling_eV": 3.84, "r²SCAN_gap_with_the_coupling_eV": 3.56, "valence_top_at": "zone-boundary point k = (0, 1, 0)", "conduction_bottom_at": "near k = (0.69, 0, −0.29)", "valence_spin_splitting_meV": 0, "valence_spin_splitting_coefficient_α_eV_Å": 0, "conduction_spin_splitting_meV": 0, "conduction_spin_splitting_coefficient_α_eV_Å": 0}, "structure": {"cell": {"a": 6.362, "b": 11.004, "c": 6.841, "beta": 108.03}, "sites": [["Rb", "2a", 0, 0, 0], ["Rb", "4g", 0, 0.3295, 0], ["Sr", "4h", 0, 0.1665, 0.5], ["Pa", "2d", 0, 0.5, 0.5], ["O", "4i", 0.2688, 0, 0.6846], ["O", "8j", 0.2079, 0.3533, 0.6831]], "relaxed_in": "r²SCAN", "starting_structure": "a calculated one from the Alexandria database"}, "ground_state": {"method": "r²SCAN", "program": "dft", "energy_above_hull_meV_per_atom": 0, "magnetic_order": "none"}, "notes_on_the_results": {"notes": ["Without the coupling, neither edge is a threefold level that lies clear of the other bands, so no split-off energy is given."]}, "run_times": {"this_property": ["r²SCAN+SOC single point with band energies (12 atoms, 36 k-points, with a search for the band edges over many further k-points): 12 s on 16 vCPUs (AMD EPYC)."]}}